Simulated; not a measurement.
{"formula": "Cs4AuHCl2", "space_group": "P2/m", "property": "band gap", "method": {"name": "HSE06, without phonons or spin–orbit coupling, but for the values that name the coupling", "program": "dft", "known_error": "In our tests on 150 semiconductors to which it gave 1 to 4 eV, HSE06 missed the measured gap by 0.3 eV on average, and was up to about 1 eV too narrow in ionic ones."}, "notes": ["The change that spin–orbit coupling makes to the gap is from HSE06 made self-consistent with it.", "In our tests on 16 gaps under 4 eV, HSE06 with the coupling was 0.2 eV narrower than measured on average, and it can be 1 eV narrower in an ionic crystal.", "Coordinates of k are in the reciprocal axes of the conventional cell."], "structure": {"cell": {"a": 8.451, "b": 4.844, "c": 8.431, "beta": 109.24}, "sites": [["Cs", "2m", 0.2417, 0, 0.7354], ["Cs", "2n", 0.2504, 0.5, 0.2636], ["Au", "1a", 0, 0, 0], ["H", "1f", 0, 0.5, 0.5], ["Cl", "1e", 0.5, 0.5, 0], ["Cl", "1g", 0.5, 0, 0.5]], "relaxed_in": "r²SCAN+rVV10", "starting_structure": "a calculated one from the Alexandria database"}, "values": {"band_gap_eV": 3.35, "gap_type": "indirect", "valence_top_at": "zone-boundary point k = (0, 0.5, 0.5)", "conduction_bottom_at": "zone-boundary point k = (0.5, 0, 0)", "least_direct_gap_eV": 3.42, "least_direct_gap_at": "zone-boundary point k = (0.5, 0, 0)", "band_gap_with_spin_orbit_eV": 3.28, "least_direct_gap_with_spin_orbit_eV": 3.35}, "ground_state": {"method": "r²SCAN+rVV10", "program": "dft", "energy_above_hull_meV_per_atom": 68, "band_gap_eV": 2.67, "band_gap_with_spin_orbit_eV": 2.6, "magnetic_order": "none"}, "run_times": {"this_property": ["HSE06 single point with band energies, 2 runs (8 atoms): 10 s (45 k-points, bands at 9 k-points) and 10 s (12 k-points, bands at 2 k-points) on 16 vCPUs.", "HSE06+SOC single point with band energies (8 atoms, 12 k-points, bands at 2 k-points): 31 s on 16 vCPUs (AMD EPYC).", "Together these used 14 vCPU-minutes."]}}